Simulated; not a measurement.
{"property": "capture of carriers at a defect's level", "host": "crystalline InGaZnO₄, with Ga and Zn ordered in rows", "formula": "InGaZnO4", "space_group": "P2/m", "defect": "N on a site of O next to Sn on a site of In", "symbol": "N_O–Sn_In", "level": "(+2/+1)", "lies_on": "site 1 of In's 2 kinds (6 O at a mean 2.19 Å in the crystal) and site 4 of O's 4 kinds (3 In and 1 Zn at a mean 2.12 Å in the crystal)", "series": ["Capture at the levels of N_O–Sn_In in crystalline InGaZnO₄, with Ga and Zn ordered in rows", "Capture at the (+2/+1) level of N_O in crystalline InGaZnO₄, with Ga and Zn ordered in rows, alone and with a neighbouring defect", "Capture at the (+2/+1) level of Sn_In in crystalline InGaZnO₄, with Ga and Zn ordered in rows, alone and with a neighbouring defect"], "method": "Every value is calculated by DFT, and not measured, in our plane-wave PAW DFT code. Each is under its method's name: the screened hybrid HSE06; DD-r²SCAN, which is r²SCAN with a share of 1/ε∞ = 0.247 of unscreened exact exchange; the middle-range hybrid HISS; or plain r²SCAN, whose gap is too narrow. The cell has 168 sites, on r²SCAN's lattice, with one mean-value k-point and smooth cutoffs centred on 510 eV (HSE06 and HISS) and 540 eV (DD-r²SCAN and r²SCAN). Each charge's start came from a search of many sites, shapes and spins in r²SCAN and HSE06, on an earlier build. HSE06 relaxed those starts. To find two states that a downhill path joins, one charge's structure is then given the other charge and relaxed. Each method relaxed both states at those spins, and followed each along the line through the minima, with closed shells kept unpolarised. Lower electronic states were searched for at both minima's structures, and not at the other points. The points take a looser SCF tolerance than the default, which moved a test's energy by under 0.2 meV. Where the carrier leaves its orbital on the defect, the difference of the two curves is extended as a straight line. Levels have Kumagai and Oba's correction (Phys. Rev. B 89, 195205), and count from that method's own band edges. The ions beyond the cell are added, as a second vibration that a point charge displaces, to the relaxation energies, Huang–Rhys factors, light, barriers and cross-sections. Cross-sections follow Alkauskas, Yan and Van de Walle (Phys. Rev. B 90, 075202), on each method's anharmonic curves. All take HSE06's electron–phonon coupling with the bands within 26 meV of the edge, uncorrected for the cell's charge, and a point charge's Sommerfeld factor at HSE06's harmonic mean mass. That analysis is by our own code. There is no spin–orbit coupling, dispersion term, vibrational entropy or narrowing of the gap by vibrations.", "lab_check": {"result": "This kind missed most of the marks that were set before it was compared with measurements. Only its levels passed. The figures are HSE06's, mostly for Si, Ge and GaN, and no gate oxide or silicon nitride was checked.", "levels": "Passed in HSE06 and DD-r²SCAN, and missed in the other two. 55 of 57 were found, and missed by 0.13 eV on average (10% of the gap), and by up to 0.67. DD-r²SCAN's missed by 0.13, HISS's by 0.18 and r²SCAN's by 0.28. Differences within a host missed by 0.14 eV, which is 90% of their mean size, though those over 0.2 eV had the right sign in 93% of pairs. The only three in oxides (Ga₂O₃ and ZnO) were all about 0.4 eV too shallow (34 to 71% of their depth). HSE06's gaps of GaN and AlN are 8% too narrow, and the other hybrids' 5 to 16% too wide. Oxides' gaps may be further off.", "relaxation_energies": "Missed. 20 were too large by 0.17 eV on average (53% of the measured mean), as an offset and not a factor, and the other hybrids' were larger still. In GaN about 0.07 eV of that comes from how the measured ones are defined. Changes within a host were good to 28%, and those over 0.1 eV had the right sign in 96% of pairs. Ten phonon energies were 37% too low, largely as they leave out the ions beyond the cell.", "light": "Missed. All 16 energies were too low, by 0.45 eV on average (17%; DD-r²SCAN's missed by 12% and HISS's by 11%) and by up to 1.3 in ZnO, though changes over 0.2 eV within a host all had the right sign. Ten widths in GaN were within 11% on average, but their order was unreliable.", "cross_sections": "Missed badly. 30 of 44 got a value. The 16 that release under three times their relaxation energy were off by a median factor of 10, and by up to 10⁵. The other 14 were off by a median factor of about 6,000, and by up to 10¹⁰ or more, nearly all too low, as were all 7 at attractive centres.", "barriers": "Missed. The cross-sections' own had a value for only 11, which missed by 0.02 eV on average, or as much as their size. Of the 16 classical barriers on the curves, 8 were under 0.1 eV, and the rest were 0.12 to 2.3 eV. So a high barrier or a small cross-section here doesn't show that the real capture is slow."}, "known_error": "A random sample, of 69 levels of 25 defects, was repeated in HSE06 in a cell about twice as large, at one k-point. In gaps over 2 eV the levels moved by 0.3% of the gap on average, the relaxation energies by 1.5% of their mean and the barriers by 5% of theirs. In narrower gaps those were 1.3%, 7% and 27%, the last mostly in a few cases. Cross-sections typically moved under twofold, but at worst by over 10⁵ (in Ge). By the later, fuller set of those repeats, about one in nine distances between the minima, and one in seven Huang–Rhys factors, moved by 10% or more. Searching 26 crossings in all coordinates changed their barriers by about 20% of their mean, and lowered 5 by over 0.1 eV. In a small cell, VASP's HSE06 repeated 172 sums of the two relaxation energies to 0.3% of their mean in the wider gaps, and to 0.5% in the narrower. In one more it ended in another electronic state, and was 55% higher. A barrier that rests on an extended curve is rough. Searching 61 defects again, with three times the random moves, found a lower state at 7 of their 183 stable charges (4%).", "definitions": "Q is the mass-weighted distance along the straight line from the higher charge's minimum (x = 0) to the lower's (x = 1). A charge's relaxation energy is its energy at the other's structure above its own minimum. Its phonon energy is from the cell's curvature along Q about that minimum, and its Huang–Rhys factor counts the phonons in its relaxation. A barrier on the curves is the least classical energy at which the two states meet, with the carrier at its band's edge. Tunnelling or a crossing off the line can make a real activation energy far lower, and a repulsive centre's field adds to it. Marcus's is (released − λ)²/4λ, for the mean relaxation energy λ, where the two are within twofold. A capture is inverted if it releases more than the final charge's relaxation energy. Light's energies are vertical ones, between the level and that band's edge. They're given where they lie in the gap and both charges keep the carrier on the defect, and don't show that it glows. A width is at half height, for a Gaussian. It takes one vibration along the line for all those in the cell, and so is narrower than they would give wherever soft and stiff ones both take part. A cross-section is for direct capture by many phonons alone, into one final structure, and is the coefficient over √(3kT/m), with the density-of-states mass. It leaves out capture through excited or hydrogen-like states, other vibrations, Auger capture and light, so a real one can be far larger. The carrier is taken to be in its band, though many oxides trap holes by themselves. A host's atom between the sites, with an empty site beside it, has sometimes just swung aside by about 1 Å, with its bonds whole. A small v is a vacancy.", "notes_with_values_in_HSE06_unless_they_name_another_method": ["Some of these results are doubtful; see the notes after them."], "band_gap_eV": {"HSE06": 3.02, "DD-r²SCAN": 4.08, "HISS": 4.04, "r²SCAN": 1.79}, "level_above_valence_band_eV": {"HSE06": 0.38, "DD-r²SCAN": 0.99, "HISS": 0.95, "r²SCAN": -0.36}, "distance_between_the_minima_u½Å": {"HSE06": 2.93, "DD-r²SCAN": 3.24, "HISS": 3.53, "r²SCAN": 2.06}, "longest_move_of_an_atom_Å": {"HSE06": 0.15, "DD-r²SCAN": 0.18, "HISS": 0.2, "r²SCAN": 0.1}, "part_of_each_relaxation_energy_from_ions_beyond_the_cell_eV": 0.26, "states": [{"charge": 2, "net_spin_μB": 2, "structure_in_HSE06": "One N lies on a 4-fold site of O, with 1 Zn at 2.10 Å, 1 Sn at 2.14 Å, 2 In at 2.38 to 2.42 Å and 1 O at 2.68 Å. One Sn lies on a 6-fold site of In, with 5 O at 2.03 to 2.13 Å and 1 N at 2.14 Å. Those two atoms are 2.14 Å apart.", "relaxation_is_a_rough_one_from_an_extended_curve_in": "r²SCAN", "relaxation_energy_eV": {"HSE06": 0.78, "DD-r²SCAN": 0.94, "HISS": 1.07, "r²SCAN": 0.56}, "phonon_energy_meV": {"HSE06": 23, "DD-r²SCAN": 23, "HISS": 23, "r²SCAN": 21}, "Huang_Rhys_factor": {"HSE06": 27.0, "DD-r²SCAN": 33.0, "HISS": 39.0, "r²SCAN": 18.0}}, {"charge": 1, "net_spin_μB": 1, "structure_in_HSE06": "One N lies on a 4-fold site of O, with 1 Sn at 2.09 Å, 1 Zn at 2.09 Å and 2 In at 2.17 to 2.22 Å. One Sn lies on a 6-fold site of In, with 5 O at 2.06 to 2.15 Å and 1 N at 2.09 Å. Those two atoms are 2.09 Å apart.", "relaxation_energy_eV": {"HSE06": 1.03, "DD-r²SCAN": 1.19, "HISS": 1.33, "r²SCAN": 0.65}, "phonon_energy_meV": {"HSE06": 29, "DD-r²SCAN": 30, "HISS": 29, "r²SCAN": 28}, "Huang_Rhys_factor": {"HSE06": 30.0, "DD-r²SCAN": 35.0, "HISS": 40.0, "r²SCAN": 17.0}}], "electron_capture": {"reaction": "N_O–Sn_In(+2) + e⁻ → N_O–Sn_In(+1)", "centre": "attractive", "energy_released_eV": {"HSE06": 2.64, "DD-r²SCAN": 3.09, "HISS": 3.09, "r²SCAN": 2.15}, "barrier_rests_on_an_extended_curve_in": "HSE06, DD-r²SCAN, HISS and r²SCAN", "Marcus's_barrier_eV": {"HSE06": 0.83, "DD-r²SCAN": 0.97, "HISS": 0.75, "r²SCAN": 0.98}, "emitted_light_eV": {"HSE06": 1.61, "DD-r²SCAN": 1.9, "HISS": 1.77, "r²SCAN": 1.5}, "its_width_at_0_K_eV": {"HSE06": 0.47, "DD-r²SCAN": 0.48, "HISS": 0.49, "r²SCAN": 0.42}, "absorbed_light_that_frees_the_carrier_eV": {"DD-r²SCAN": 4.03}, "doubts_on_the_cross_section": "With the coupling at N_O–Sn_In(+2) instead, HSE06 gives 1.5e-22 cm². An attractive centre often captures much faster through its hydrogen-like states.", "direct_multiphonon_cross_section_at_300_K_cm²": {"HSE06": 6.6e-21, "DD-r²SCAN": 1.2e-22, "HISS": 2.9e-21, "r²SCAN": 8.1e-22}, "its_range_among_the_hybrids_in_decades": 1.7, "in_HSE06": {"coupling_eV_per_u½Å": 0.0075, "coupling_taken_at": "N_O–Sn_In(+1)", "Sommerfeld_factor_at_300_K": 14.0, "coefficient_at_300_K_cm³_per_s": 1.5e-13, "cross_section_cm²": {"150 K": 1.6e-22, "450 K": 1.2e-19}, "its_activation_energy_near_300_K_eV": 0.18}}, "hole_capture": {"reaction": "N_O–Sn_In(+1) + h⁺ → N_O–Sn_In(+2)", "centre": "repulsive", "energy_released_eV": {"HSE06": 0.38, "DD-r²SCAN": 0.99, "HISS": 0.95, "r²SCAN": -0.36}, "barrier_rests_on_an_extended_curve_in": "DD-r²SCAN and r²SCAN", "barrier_on_the_curves_eV": {"HSE06": 0.07, "DD-r²SCAN": 0.0, "HISS": 0.0}, "Marcus's_barrier_eV": {"HSE06": 0.08, "DD-r²SCAN": 0.0, "HISS": 0.01, "r²SCAN": 0.39}, "absorbed_light_that_frees_the_carrier_eV": {"HSE06": 1.41, "DD-r²SCAN": 2.18, "HISS": 2.28, "r²SCAN": 0.29}, "direct_multiphonon_cross_section_at_300_K_cm²": {"HSE06": 2.4e-19, "DD-r²SCAN": 3.5e-18, "HISS": 3.1e-18, "r²SCAN": "under 1e-24"}, "its_range_among_the_hybrids_in_decades": 1.2, "in_HSE06": {"coupling_eV_per_u½Å": 0.012, "coupling_taken_at": "N_O–Sn_In(+2)", "Sommerfeld_factor_at_300_K": 0.00055, "coefficient_at_300_K_cm³_per_s": 2e-12, "cross_section_cm²": {"150 K": 1.2e-20, "450 K": 1e-18}, "its_activation_energy_near_300_K_eV": 0.1}}, "agreement_between_methods": {"the_level_lies": {"in the gap's lower half": "HSE06, DD-r²SCAN and HISS", "outside the gap": "r²SCAN"}, "the_lower_barrier_on_the_curves_is": {"the hole's": "HSE06, DD-r²SCAN, HISS and r²SCAN"}, "the_electron's_capture_is": {"inverted": "HSE06, DD-r²SCAN, HISS and r²SCAN"}, "the_hole's_capture_is": {"not inverted": "HSE06, HISS and r²SCAN", "inverted": "DD-r²SCAN"}, "range_of_λ_among_the_hybrids_as_percent_of_its_mean": 28}, "atoms_in_HSE06": {"orbital_that_takes_the_carrier": "By Löwdin's projections at x = 0.5 and one k-point, which can make like atoms differ, it has 60% on N1 (mostly p) and 6% on O5 (mostly p), and 1% on the half of the atoms that is furthest from the defect.", "bonds_and_near_distances_that_change_most_Å_from_+2_to_+1": ["In2–N1 2.419 → 2.172", "In1–N1 2.378 → 2.219", "Zn1–O7 2.118 → 2.215", "O5–In2 2.215 → 2.306", "Ga1–O5 2.048 → 1.969", "O6–In2 2.155 → 2.226"], "columns": "atom | place at x = 0, in Å from the defect's middle | move to x = 1, in Å | moments at x = 0 and 1, in μB | Bader charges likewise", "nearest_atoms": ["N1 | -0.79 0.47 0.55 | -0.11 0.01 -0.10 | 1.28 0.59 | -0.84 -1.23", "Sn1 | 0.79 -0.47 -0.55 | -0.07 0.03 0.03 | 0.03 0.02 | 2.51 2.49", "O1 | 2.34 -1.32 -1.55 | -0.04 0.02 0.02 | 0.00 0.00 | -1.30 -1.31", "O2 | 0.72 -2.28 0.44 | -0.02 0.00 0.01 | 0.00 0.00 | -1.31 -1.31", "O3 | 0.69 1.40 -1.48 | 0.04 0.02 -0.04 | 0.09 0.06 | -1.27 -1.29", "Zn1 | -0.94 0.55 2.64 | 0.00 0.02 -0.11 | 0.10 0.08 | 1.37 1.36", "O4 | 2.33 0.50 0.54 | -0.01 0.01 0.01 | 0.00 0.00 | -1.33 -1.33", "O5 | -0.86 -1.28 -1.60 | 0.02 -0.07 -0.07 | 0.06 0.01 | -1.30 -1.33", "In1 | -0.96 2.54 -0.61 | 0.01 -0.06 0.10 | 0.04 0.03 | 1.95 1.94", "In2 | -2.69 -0.45 -0.65 | 0.07 0.02 0.12 | 0.04 0.01 | 1.96 1.93", "O6 | -2.56 1.47 -1.63 | -0.02 0.03 -0.02 | 0.04 0.04 | -1.30 -1.32", "Ga1 | -0.94 -1.35 -3.65 | 0.01 -0.01 0.01 | 0.00 0.00 | 2.00 1.99", "O7 | -0.85 0.59 4.76 | -0.01 0.00 -0.01 | 0.01 0.01 | -1.33 -1.34"]}, "curves_in_HSE06": {"columns": "x | Q in u½Å | the cell's energy in eV above its own minimum, of N_O–Sn_In(+2) | of N_O–Sn_In(+1). Brackets mark a point that the curve leaves out, as one charge's electrons are changing their state there or before it, and a dash one that wasn't obtained.", "points": ["-2.23 | -6.53 | 2.599 | –", "-1.63 | -4.77 | 1.397 | –", "-1.06 | -3.11 | 0.598 | –", "-0.51 | -1.50 | 0.140 | (1.583)", "0.00 | 0.00 | 0.000 | 0.772", "0.25 | 0.73 | 0.033 | 0.449", "0.50 | 1.47 | 0.133 | 0.206", "0.75 | 2.20 | 0.297 | 0.053", "1.00 | 2.93 | 0.522 | 0.000", "1.41 | 4.14 | (0.882) | 0.154", "1.80 | 5.28 | – | 0.618", "2.18 | 6.41 | – | 1.418", "2.57 | 7.54 | – | 2.613"]}, "host_crystal": {"primitive_cell_Å": ["6.6346 0.0248 0.0275", "-1.6479 2.8543 0.0000", "1.6985 0.9806 8.6074"], "supercell_matrix": [[-2, -3, 1], [0, 3, -1], [-1, -3, -1]], "nearest_image_Å": 13.2, "means_over_directions_in_r²SCAN": {"optical_permittivity": 4.05, "static_permittivity": 11.9, "mean_longitudinal_optical_phonon_meV": 70}, "masses_of_one_band_and_valley_in_HSE06": {"electron": {"density_of_states": 0.25, "harmonic_mean": 0.25}, "hole": {"density_of_states": 2.1, "harmonic_mean": 1.7}}}, "notes_on_the_results": {"notes_with_values_in_HSE06_unless_they_name_another_method": ["N_O–Sn_In(+2) is never the lowest charge (a negative U), by at least 0.55 eV: +5 and +1 are equal at 0.91 eV from the valence band's edge, though their lowest states and its own aren't all on one kind of site.", "This N_O–Sn_In(+1) lies 0.02 eV above the lowest that was found at that charge, which lies on site 1 of In's 2 kinds (6 O at a mean 2.19 Å in the crystal) and site 2 of O's 4 kinds (1 Ga and 3 In at a mean 2.15 Å in the crystal). The level between the two charges' lowest states, which needs a change of site, is at 0.36 eV from the valence band's edge.", "In the search for starts this pair at +2 and +1 lay above its separated parts at every Fermi level, so there it isn't bound, and would last only while they can't move.", "In r²SCAN the level lies outside the gap, so one of the two charges would give up its carrier to a band."]}, "run_times": ["HSE06 relaxation and search for lower electronic states in our DFT code, 3 runs (168 atoms): 29 to 42 s each on one H100.", "HSE06 in our DFT code: both charges' relaxations, the points of both curves, and the searches for lower electronic states (168 atoms): 324 s on one H100.", "HSE06 relaxation of the perfect supercell, and band edges in the primitive cell, in our DFT code (168 atoms): 20 s on one H200.", "HSE06 electron–phonon couplings with the band edges in our DFT code (168 atoms): 228 s on one H100.", "DD-r²SCAN in our DFT code: both charges' relaxations, the points of both curves, and the searches for lower electronic states (168 atoms): 378 s on one H100.", "DD-r²SCAN relaxation of the perfect supercell, and band edges in the primitive cell, in our DFT code (168 atoms): 27 s on one H200.", "HISS in our DFT code: both charges' relaxations, the points of both curves, and the searches for lower electronic states (168 atoms): 485 s on one H100.", "HISS relaxation of the perfect supercell, and band edges in the primitive cell, in our DFT code (168 atoms): 41 s on one H200.", "r²SCAN in our DFT code: both charges' relaxations, the points of both curves, and the searches for lower electronic states (168 atoms): 1,443 s on 32 vCPUs (AMD EPYC 9755).", "r²SCAN relaxation of the perfect supercell, and band edges in the primitive cell, in our DFT code (168 atoms): 18 s on 32 vCPUs (AMD EPYC)."]}